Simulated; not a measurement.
{"formula": "GdY2PtAu2In3", "space_group": "Amm2", "property": "Mössbauer parameters", "of": {"nucleus": "197Au"}, "method": {"name": "r²SCAN", "program": "dft", "known_error": "Those of linear gold(I) were 11 to 38% too small, and those of square-planar gold(III) up to 1.9 mm/s off, most of all where the measured one is near zero. These runs use the DFT code's usual PAW data, as the ground state did."}, "notes": ["The hyperfine field rests on the calculated magnetic order, leaves out its orbital and dipolar parts, which can be as large, and isn't given as a value. It has hardly been tested at this nucleus, and may be several times off.", "Spin–orbit coupling is left out, which can move the gradients at and beside Gd, Pt, Au and In. In our tests it moved some heavy elements' by next to nothing, and Bi's in Bi₂Se₃ by over half.", "The gradients are those of the magnetic state, whose order, uneven filling of the orbitals or slight distortion can give a site a gradient or an asymmetry that the structure's symmetry forbids.", "The line was fitted to shifts from −1.47 to +2.45 mm/s, so one outside that range may be further off.", "The remaining notes are on the crystal's structure and ground state.", "r²SCAN can choose the wrong magnetic order in a metal."], "values": {"sites": {"Au": {"isomer_shift_mm_per_s": null, "quadrupole_splitting_mm_per_s": 2.88, "Vzz_1e21_V_per_m2": 27.1, "asymmetry": 0.01, "Vzz_axis": "along a", "contact_hyperfine_field_T": null}}}, "structure": {"cell": {"a": 3.935, "b": 13.373, "c": 7.713}, "sites": [["Gd", "2a", 0, 0, 0], ["Y", "4d", 0, 0.201, 0.3958], ["Pt", "2a", 0, 0, 0.5957], ["Au", "4e", 0.5, 0.1677, 0.0972], ["In", "2b", 0.5, 0, 0.3415], ["In", "4e", 0.5, 0.1277, 0.7243]], "relaxed_in": "r²SCAN", "starting_structure": "a calculated one from the Open Quantum Materials Database"}, "ground_state": {"method": "r²SCAN", "program": "dft", "energy_above_hull_meV_per_atom": 0, "magnetic_order": "antiferromagnetic"}, "notes_on_the_results": {"notes": ["The parameters are for atoms at rest. Velocities are for the γ ray of 77.3 keV. The splitting has the sign of eQVzz, for the ground level's tabulated quadrupole moment Q of +547 mb (Stone, IAEA, INDC(NDS)-0833, 2021).", "At Au the isomer shift comes out as +5.43 mm/s.", "At Au the calculation gives a contact hyperfine field of zero.", "By Löwdin's projections in the DFT code, Au's d orbitals hold 9.55 electrons, and dxy + dx²−y² − (dxz + dyz)/2 − dz² is −0.01, with z along the axis of Vzz. These counts move charge from anions to cations, so they compare only between sites with like neighbours, and to about 0.03 electron. A positive imbalance makes Vzz more positive, but uneven p orbitals, which aren't counted, often outweigh it.", "The isomer shift is against a source in Pt, from the density at the nucleus by a straight line that is fitted to the measured shifts of 12 sites. It misses those by nearly a fifth of their range, so the shift isn't given as a value."]}, "run_times": {"this_property": ["r²SCAN single point with electric field gradients (18 atoms, 576 k-points, spin-polarised): 9.1 min on 16 vCPUs (Intel Xeon).", "r²SCAN single point with electric field gradients on a coarser k-mesh as a check (18 atoms, 245 k-points, spin-polarised): 4.5 min on 16 vCPUs (Intel Xeon).", "r²SCAN single point (18 atoms, 256 k-points, spin-polarised): 5.4 min on 16 vCPUs (Intel Xeon).", "Together these used 5.1 vCPU-hours."]}}